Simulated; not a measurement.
{"formula": "Au9InBi2", "space_group": "P-1", "property": "plasma frequency and Fermi velocity", "method": {"name": "r²SCAN", "program": "The DFT code and BoltzTraP2 26.3.1", "known_error": "In our tests on 28 metals, its plasma frequencies missed the measured ones by 13% in the median and were mostly too high, most of all in the magnets Fe and FeSn, at 1.7 and 2.6 times the measured."}, "notes": ["BoltzTraP2 interpolated the bands from 9726 irreducible k-points. The sums over the Fermi surface are at 300 K, without spin–orbit coupling. The plasma frequency is Drude's, unscreened. All electrons are taken to have one mean free path λ, which isn't calculated. Correlations that make electrons heavier are left out."], "caution": "The crystal's structure or ground state is in some doubt; see the notes after the results.", "structure": {"cell": {"a": 5.598, "b": 5.346, "c": 8.573, "alpha": 99.76, "beta": 92.26, "gamma": 100.07}, "sites": [["Au", "1a", 0, 0, 0], ["Au", "2i", 0.2826, 0.9263, 0.2889], ["Au", "2i", 0.1491, 0.4662, 0.8657], ["Au", "2i", 0.3392, 0.4243, 0.171], ["Au", "2i", 0.3594, 0.3049, 0.5708], ["In", "1d", 0.5, 0, 0], ["Bi", "2i", 0.1241, 0.7802, 0.6144]], "relaxed_in": "r²SCAN", "starting_structure": "a calculated one from the Alexandria database"}, "values": {"plasma_frequency_eV": 4.6, "rms_fermi_velocity_1e5_m_per_s": 7.23, "resistivity_times_mean_free_path_1e-16_ohm_m2": 18.0, "lowest_plasma_frequency_eV": 4.28, "highest_plasma_frequency_eV": 4.92, "resistivity_times_mean_free_path_along_best_axis_1e-16_ohm_m2": 16.0, "resistivity_times_mean_free_path_along_worst_axis_1e-16_ohm_m2": 20.2}, "ground_state": {"method": "r²SCAN", "program": "dft", "energy_above_hull_meV_per_atom": 57, "magnetic_order": "none"}, "notes_on_the_results": {"notes": ["The plasma frequency is 4.92 eV at 15° from b, 4.59 at 9° from [10−1] and 4.28 at 28° from the normal to the bc plane, with a root mean square of 4.60. On their own k-mesh, these sums have 0.32 states per eV and atom at the Fermi level.", "The resistivity times λ is 16.0 × 10⁻¹⁶ Ω m² at 13° from b, 18.2 at 18° from c and 20.2 at 21° from the normal to the bc plane, with a harmonic mean of 18.0.", "The remaining notes are on the crystal's structure and ground state.", "The crystal's relaxation moved far from the starting structure."]}, "run_times": {"this_property": ["r²SCAN single point with band energies, 23 runs (12 atoms, 216 k-points): from 25 s (bands at 320 k-points) to 94 s (bands at 884 k-points) on 16 vCPUs, summing to 18 min.", "BoltzTraP2, band interpolation and Boltzmann transport, 3 runs (12 atoms): from 4 s (4 bands, 163 irreducible k-points) to 9 s (4 bands, 1,234 irreducible k-points) on 4 vCPUs (AMD EPYC), summing to 18 s.", "BoltzTraP2, band interpolation and Boltzmann transport, 2 runs (12 atoms, 5 bands): 22 s (3,460 irreducible k-points) and 4.1 min (9,726 irreducible k-points) on 32 vCPUs (AMD EPYC).", "Together these used 7.2 vCPU-hours."]}}